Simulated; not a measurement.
{"formula": "Zr5AuBi3", "space_group": "P6_3/mcm", "property": "electric field gradients and quadrupole couplings", "method": {"name": "r²SCAN", "program": "dft", "known_error": "In our tests on 74 crystals, 83 quadrupole couplings of various elements lay typically 10% from the measured ones, and within 25% four times in five, though small ones can be far off."}, "notes": ["The gradients are for atoms at rest. Vzz is the tensor's principal value of largest size. A coupling is the size of eQVzz/h, for the isotope's tabulated quadrupole moment Q (Stone, IAEA, INDC(NDS)-0833, 2021, and for Bi arXiv:2503.19488). A site's number counts its element's sites in the structure's order. The gradients are calculated with harder PAW data than usual, which can change the gradients at elements other than Bi by about a tenth.", "Spin–orbit coupling is left out, which can move the gradients at and beside Au and Bi. In our tests it moved some heavy elements' by next to nothing, and Bi's in Bi₂Se₃ by over half."], "caution": "Some of these results are doubtful; see the notes after them.", "values": {"sites": {"Zr1": {"Vzz_1e21_V_per_m2": -2.58, "asymmetry": 0.0, "isotope": "91Zr", "quadrupole_coupling_size_MHz": 11.0, "highest_NQR_line_MHz": 3.29}, "Zr2": {"Vzz_1e21_V_per_m2": -3.39, "asymmetry": 0.01, "isotope": "91Zr", "quadrupole_coupling_size_MHz": 14.4, "highest_NQR_line_MHz": 4.33}, "Au": {"Vzz_1e21_V_per_m2": null}, "Bi": {"Vzz_1e21_V_per_m2": 7.83, "asymmetry": 0.16, "Vzz_axis": "along c", "isotope": "209Bi", "quadrupole_coupling_size_MHz": 79.9, "highest_NQR_line_MHz": 13.3}}}, "structure": {"cell": {"a": 8.881, "c": 5.965}, "sites": [["Zr", "4d", "1/3", "2/3", 0], ["Zr", "6g", 0.2722, 0, 0.25], ["Au", "2b", 0, 0, 0], ["Bi", "6g", 0.6164, 0, 0.25]], "relaxed_in": "r²SCAN", "starting_structure": "a guess, made by putting other elements into another crystal's structure, and relaxing or resizing it with learned potentials"}, "ground_state": {"method": "r²SCAN", "program": "dft", "energy_above_hull_meV_per_atom": 0, "magnetic_order": "none"}, "notes_on_the_results": {"notes": ["In 10²¹ V/m², Vzz comes out as +4.89 (asymmetry 0.00) at Au. That isn't given as a value, since it changes much with the k-points.", "By Löwdin's projections, Bi's p orbital along the axis of Vzz holds 1.21 electrons, and the two across it 1.23 each on average. These counts move charge from anions to cations, so they compare only between sites with like neighbours, and to about 0.03 electron. In our tests an imbalance of under 0.2 electron followed the gradient poorly.", "At Zr1 and Zr2, a coarser mesh of k-points may change the gradient by up to a quarter, or by 0.04 × 10²¹ V/m² where it is small."]}, "run_times": {"this_property": ["r²SCAN single point with electric field gradients, 2 runs (18 atoms, 800 eV cutoff): 35 s (324 k-points) and 39 s (539 k-points) on 16 vCPUs (AMD EPYC).", "r²SCAN single point (18 atoms, 324 k-points): 21 s on 16 vCPUs (AMD EPYC).", "Together these used 25 vCPU-minutes."]}}